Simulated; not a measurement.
{"formula": "NaHfO(PO4)", "space_group": "C2/c", "property": "effective masses", "method": {"name": "r²SCAN without spin–orbit coupling or phonons, as the bare bands' conductivity masses, averaged over each edge's carriers at 300 K", "program": "The DFT code and BoltzTraP2 26.3.1", "known_error": "In our tests against HSE06 with spin–orbit coupling, r²SCAN's mean masses were 8% off for the electrons of 12 semiconductors and 13% off for the holes of nine, which were mostly too light."}, "notes": ["A carrier's mass is the harmonic mean over directions.", "The distance to the next band is the least at one k-point, among the states within 0.1 eV of the edge.", "Values are capped at 50 mₑ. A heavier mass is only rough, and the interpolation's noise can make it far too light.", "Coordinates of k are in the reciprocal axes of the conventional cell.", "The remaining notes are on the crystal's structure and ground state.", "The gap in r²SCAN is typically 20 to 30% too narrow, by our tests."], "values": {"electron_mass_mₑ": 1.3, "electron_masses_by_direction_mₑ": {"at 7° from c": 0.89, "along b": 1.4, "at 7° from the normal to the bc plane": 2.0}, "electron_density_of_states_mass_mₑ": 1.2, "effective_density_of_conduction_states_at_300_K_per_cm3": 3.3e+19, "conduction_bottom_at": "Γ", "distance_to_the_next_conduction_band_eV": 0.25, "hole_mass_mₑ": 0.93, "hole_masses_by_direction_mₑ": {"along c": 0.31, "normal to the bc plane": "over 50", "along b": "over 50"}, "hole_density_of_states_mass_mₑ": 9.0, "effective_density_of_valence_states_at_300_K_per_cm3": 6.8e+20, "valence_top_at": "near k = (0.61, 0, 0)", "distance_to_the_next_valence_band_eV": 0.18}, "structure": {"cell": {"a": 6.913, "b": 8.696, "c": 7.433, "beta": 115.38}, "sites": [["Na", "4e", 0, 0.3312, 0.25], ["Hf", "4a", 0, 0, 0], ["P", "4e", 0, 0.6754, 0.25], ["O", "4e", 0, 0.0799, 0.25], ["O", "8f", 0.0874, 0.2228, 0.6312], ["O", "8f", 0.176, 0.4315, 0.8941]], "relaxed_in": "r²SCAN", "starting_structure": "a calculated one from the Alexandria database"}, "ground_state": {"method": "r²SCAN", "program": "dft", "energy_above_hull_meV_per_atom": 17, "magnetic_order": "none"}, "notes_on_the_results": {"notes": ["Holes, whose edge lies at a point near k = (0.61, 0, 0): 0.31 mₑ along c, 230 normal to the bc plane and 260 along b, with a harmonic mean of 0.93. Their density-of-states mass, with all bands and valleys, is 9.01 mₑ. At the edge's own wavevector, the next band lies 0.36 eV lower. Among the states within 0.1 eV of the edge, that vertical distance falls to about 0.18 eV."]}, "run_times": {"this_property": ["r²SCAN single point with band energies, 5 runs (16 atoms, 48 k-points): from 8 s (bands at 86 k-points) to 29 s (bands at 320 k-points) on 16 vCPUs, summing to 69 s.", "r²SCAN single point with band energies (16 atoms, 48 k-points, bands at 1 k-point): 11 s on 4 vCPUs (Intel Xeon).", "BoltzTraP2, band interpolation and Boltzmann transport (16 atoms, 5 bands, 616 irreducible k-points): 7 s on 4 vCPUs (Intel Xeon).", "Together these used 20 vCPU-minutes."]}}